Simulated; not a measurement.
{"formula": "CaPt2In3", "space_group": "Pn-3m", "property": "plasma frequency and Fermi velocity", "method": {"name": "r²SCAN", "program": "The DFT code and BoltzTraP2 26.3.1", "known_error": "In our tests on 28 metals, its plasma frequencies missed the measured ones by 13% in the median and were mostly too high, most of all in the magnets Fe and FeSn, at 1.7 and 2.6 times the measured."}, "notes": ["BoltzTraP2 interpolated the bands from 204 irreducible k-points. The sums over the Fermi surface are at 300 K, without spin–orbit coupling. The plasma frequency is Drude's, unscreened. All electrons are taken to have one mean free path λ, which isn't calculated. Correlations that make electrons heavier are left out."], "structure": {"origin_choice": 2, "cell": {"a": 6.53}, "sites": [["Ca", "2a", 0.25, 0.25, 0.25], ["Pt", "4b", 0, 0, 0], ["In", "6d", 0.25, 0.75, 0.75]], "relaxed_in": "r²SCAN", "starting_structure": "a calculated one from the Alexandria database"}, "values": {"plasma_frequency_eV": 4.17, "rms_fermi_velocity_1e5_m_per_s": 5.1, "resistivity_times_mean_free_path_1e-16_ohm_m2": 16.7}, "ground_state": {"method": "r²SCAN", "program": "dft", "energy_above_hull_meV_per_atom": 77, "magnetic_order": "none"}, "notes_on_the_results": {"notes": ["On their own k-mesh, these sums have 0.59 states per eV and atom at the Fermi level."]}, "run_times": {"this_property": ["r²SCAN single point with band energies, 2 runs (12 atoms, 256 k-points): 30 s (bands at 19 k-points) and 39 s (bands at 40 k-points) on 4 vCPUs (Intel Xeon).", "r²SCAN single point with band energies, 5 runs (12 atoms, 256 k-points): from 8 s (bands at 85 k-points) to 21 s (bands at 320 k-points) on 16 vCPUs (AMD EPYC), summing to 79 s.", "BoltzTraP2, band interpolation and Boltzmann transport, 4 runs (12 atoms, 6 bands): from 5 s (19 irreducible k-points) to 9 s (204 irreducible k-points) on 4 vCPUs (Intel Xeon), summing to 29 s.", "Together these used 28 vCPU-minutes."]}}